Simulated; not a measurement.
{"formula": "HfTi3N4", "space_group": "Cmmm", "property": "electron–phonon coupling and superconductivity", "method": {"name": "Harmonic phonons and their coupling to the electrons by linear response in r²SCAN, without spin–orbit coupling, and then the isotropic Eliashberg equations, with an assumed μ* of 0.13, the conventional value (arXiv:cond-mat/9604124), which we take at the phonons' root mean square energy", "program": "dft", "known_error": "In our tests on 39 superconductors it gave 0.3 to 5.5 times the measured transition temperature, and typically 1.3 times, on 20 its λ was typically 1.5 times the value inferred from experiment, and a few metals that hardly superconduct, or don't, got transitions of up to 12 K."}, "notes": ["The mesh of phonons stands for a supercell 12 Å wide. The electrons' smearing of 0.4 eV, with which the phonons were calculated, can hide a weak charge-density wave. For the sums over the Fermi surface, the phonons and their coupling were interpolated onto a much denser mesh.", "Our own script gets the gap at 0 K, which is Δ and not 2Δ, from the isotropic transition by Mitrović's fit, the coherence length from that gap, and the penetration depth from λ and the plasma energy, as means over directions for a crystal without defects."], "values": {"electron_phonon_coupling_lambda": 0.82, "lambda_by_the_element_that_moves": {"Hf": 0.16, "Ti": 0.47, "N": 0.2}, "three_lowest_branches_share_of_lambda_percent": 23, "most_strongly_coupled_share_of_the_zone_that_gives_half_of_lambda_percent": 41, "superconducting_temperature_K": 12, "superconducting_temperature_at_other_mu_star_K": {"0.10": 16, "0.16": 9.4}, "superconducting_temperature_anisotropic_K": 13, "superconducting_temperature_by_mcmillans_formula_K": 13, "superconducting_temperature_by_allen_and_dynes_formula_K": 14, "superconducting_gap_meV": 2.0, "gap_spread_percent": 38, "london_penetration_depth_nm": 38, "coherence_length_nm": 40, "sommerfeld_coefficient_with_phonon_enhancement_mJ_per_K2_per_mol_of_formula_units": 14, "states_of_both_spins_at_fermi_level_per_eV_per_atom": 0.41, "plasma_energy_eV": 7.0, "root_mean_square_fermi_speed_1e6_m_per_s": 0.68, "coupling_weighted_logarithmic_mean_phonon_energy_meV": 29, "coupling_weighted_root_mean_square_phonon_energy_meV": 38, "lambda_times_mean_square_phonon_energy_meV2": 1200, "phonon_energy_below_which_half_of_lambda_lies_meV": 26, "highest_phonon_energy_meV": 78}, "structure": {"cell": {"a": 6.098, "b": 8.631, "c": 3.06}, "sites": [["Hf", "2a", 0, 0, 0], ["Ti", "2b", 0.5, 0, 0], ["Ti", "4f", 0.25, 0.25, 0.5], ["N", "4h", 0.2571, 0, 0.5], ["N", "4i", 0, 0.2537, 0]], "relaxed_in": "r²SCAN", "starting_structure": "a calculated one from the Alexandria database"}, "ground_state": {"method": "r²SCAN", "program": "dft", "energy_above_hull_meV_per_atom": 31, "magnetic_order": "none"}, "notes_on_the_results": {"notes": ["The anisotropic transition temperature is from equations that let the gap vary over the Fermi surface, and follow the density of states away from the Fermi level. At a quarter of that temperature, the middle 90% of the states at the Fermi level have gaps of 1.57 to 2.32 meV, a spread of 38% of their mean.", "With an eighth of the points on the mesh for the Fermi surface, λ comes out within 1%, and the transition within 0.1 K. The full mesh's density of states is within 3% of the converged one. The phonons' own mesh wasn't refined."]}, "run_times": {"this_property": ["r²SCAN single point, 2 runs (8 atoms): 3 s (120 k-points) and 17 s (1,024 k-points) on 4 vCPUs (AMD EPYC).", "r²SCAN relaxation (8 atoms, 432 k-points, 3 steps): 9 s on 4 vCPUs (Intel Xeon 6975P-C).", "r²SCAN DFPT electron–phonon coupling with its ground state, Boltzmann resistivity and Eliashberg equations (8 atoms, 432 k-points, 16-point q-mesh, 5,488-point fine k- and q-mesh): 19 min on 60 vCPUs (Intel Xeon).", "Together these used 19 vCPU-hours."]}}